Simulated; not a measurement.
{"formula": "C8H14CaCl2N6O4", "space_group": "P-1", "property": "refractive index and optical absorption", "method": {"name": "r²SCAN+rVV10 by independent particles, moved to HSE06's gap, without excitons, local fields, phonons or spin–orbit coupling", "program": "dft", "known_error": "In our tests on three crystals of molecules or rare-gas atoms the refractive index was 6 to 9% too high, partly because their relaxed cells are denser than the measured ones."}, "notes": ["Local fields, which are strong in a molecule or a molecular ion, would lower the index most along its bonds, and can halve the birefringence, though they hardly changed a carbonate's.", "The onsets rest on HSE06's gap, which is too narrow in such crystals, and leave out excitons, which lower a real edge and so take back much of that error, or reverse it. In our two tests, that gap lay 0.3 and 0.4 eV above the measured edge of absorption.", "Coordinates of k are in the reciprocal axes of the conventional cell.", "The remaining notes are on the crystal's structure and ground state.", "In a crystal of molecules, the gap in r²SCAN+rVV10 was typically 35 to 45% narrower than by G₀W₀ in our tests."], "values": {"refractive_index_at_long_wavelengths": 1.69, "electronic_permittivity": 2.84, "refractive_index_at_589_nm": 1.72, "refractive_index_at_589_nm_by_polarisation": {"at 40° from c": 1.53, "at 59° from c": 1.79, "at 24° from a": 1.83}, "birefringence_at_long_wavelengths": 0.276, "birefringence_at_589_nm": 0.308, "abbe_number": 28, "onset_of_direct_absorption_at_1_per_μm_eV": 4.91, "onset_above_band_gap_eV": 0.04, "onset_of_direct_absorption_at_10_per_μm_eV": 4.93, "direct_absorption_at_589_nm_per_μm": 0, "efficiency_of_an_ideal_solar_cell_0.5_μm_thick_by_direct_absorption_percent": 0.0}, "structure": {"cell": {"a": 9.283, "b": 9.521, "c": 9.548, "alpha": 85.53, "beta": 90.58, "gamma": 62.7}, "sites": [["Ca", "2i", 0.0144, 0.1867, 0.3856], ["C", "2i", 0.2918, 0.8886, 0.4958], ["C", "2i", 0.3317, 0.5048, 0.7703], ["C", "2i", 0.3735, 0.3061, 0.9556], ["C", "2i", 0.4031, 0.2072, 0.6003], ["C", "2i", 0.4151, 0.6342, 0.1158], ["C", "2i", 0.4338, 0.3049, 0.5083], ["C", "2i", 0.4646, 0.9431, 0.3545], ["C", "2i", 0.4684, 0.7279, 0.0286], ["O", "2i", 0.0119, 0.7019, 0.4003], ["O", "2i", -0.0113, 0.1135, 0.1595], ["O", "2i", 0.1534, 0.9329, 0.5444], ["O", "2i", 0.2374, 0.6039, 0.6749], ["N", "2i", 0.2737, 0.4237, 0.8589], ["N", "2i", 0.263, 0.6556, 0.1007], ["N", "2i", 0.3159, 0.9875, 0.4026], ["N", "2i", 0.4152, 0.7415, 0.5374], ["N", "2i", 0.4865, 0.4766, 0.7846], ["N", "2i", 0.4844, 0.0469, 0.2653], ["H", "2i", 0.0349, 0.2307, 0.6879], ["H", "2i", 0.0501, 0.9656, 0.8501], ["H", "2i", 0.0506, 0.5943, 0.3727], ["H", "2i", 0.0619, 0.1024, 0.0834], ["H", "2i", 0.1541, 0.4518, 0.8453], ["H", "2i", 0.1864, 0.731, 0.0221], ["H", "2i", 0.229, 0.5823, 0.1573], ["H", "2i", 0.2825, 0.2406, 0.6355], ["H", "2i", 0.318, 0.2443, 1.0151], ["H", "2i", 0.3427, 0.4216, 0.4669], ["H", "2i", 0.3879, 0.6693, 0.6054], ["H", "2i", 0.3891, 0.1564, 0.2434], ["H", "2i", 0.3847, 0.8225, 0.9541], ["H", "2i", 0.4072, 0.9846, 0.7787], ["Cl", "2i", 0.1234, 0.3911, 0.2471], ["Cl", "2i", 0.16, 0.1107, 0.881]], "relaxed_in": "r²SCAN+rVV10", "starting_structure": "a measured one from the Crystallography Open Database"}, "ground_state": {"method": "r²SCAN+rVV10", "program": "dft", "energy_above_hull_meV_per_atom": 106, "magnetic_order": "none"}, "notes_on_the_results": {"notes": ["Every transition is moved up by 0.89 eV, which makes the least direct gap 4.91 eV, as in HSE06. The band gap in HSE06 is 4.87 eV, and without phonons nothing is absorbed between the two.", "The transition across r²SCAN+rVV10's least direct gap, at a point near k = (−0.08, 0.18, 0.44), is weak: its Kane energy 2|p|²/m is 0.25 eV, as a mean over polarisations. The first transition at that point whose mean Kane energy is 1 eV or more lies 0.24 eV higher. But absorption is strong just above that gap, so the transition across the least direct gap doesn't describe the edge.", "Some polarisation reaches 1 per μm at 4.91 eV, and at 5.60 eV all of them do, a spread of 0.69 eV. The first polarisation lies at 39° from a and the last at 34° from b, 80° apart.", "Up to 12 eV, the mean ε₂, smoothed by 0.1 eV, has 5 peaks, of which the lowest in energy and the most prominent are 4.4 at 5.2 eV, 2.8 at 6.1 eV, 3.0 at 6.8 eV and 2.0 at 8.1 eV.", "The remaining notes are on the crystal's structure and ground state.", "Its volume ends 5% smaller than in the measured structure from which it began. The calculation leaves out thermal and zero-point expansion."]}, "run_times": {"this_property": ["HSE06 single point with band energies (70 atoms, 8 k-points, bands at 5 k-points): 55 s on 32 vCPUs (Intel Xeon).", "r²SCAN+rVV10 single point with independent-particle optics (70 atoms, 3×3×3 k-mesh, 310 bands, k·p interpolation between the k-points): 1.7 min on 16 vCPUs (Intel Xeon).", "r²SCAN+rVV10 single point with independent-particle optics (70 atoms, 3×3×3 k-mesh, 1 k-point for the optics, 118 empty bands): 64 s on 16 vCPUs (Intel Xeon).", "Together these used 74 vCPU-minutes."]}}